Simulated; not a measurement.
{"material": "amorphous Ti₀.₉Zr₀.₁O₁.₇₁N₀.₁₉ on SiGe", "family": "amorphous insulators on silicon, germanium and other cubic channels", "design": {"channel": "SiGe", "host": "Ti", "guest": "Zr", "share": 0.1, "nitrogen": 0.1}, "what": "one cell of amorphous Ti₀.₉Zr₀.₁O₁.₇₁N₀.₁₉", "formula": "Ti32Zr4N6O63", "method": "Quenched from the melt with the learned potential PET-MAD, which also gave the vibrations, and relaxed with its cell in r²SCAN (our DFT code). The gap with vibrations is from one snapshot, so its difference from the gap at rest is noisy. A gap is at Γ. It passes over one filled level for every 20 anions, and up to as many empty ones that are spread over fewer than ten atoms. Our DFT code is version 0.2.0, and VASP is version 6.6.1, in our patched build r10. PET-MAD gives forces in two ways, as the gradient of its energy and by a quicker direct prediction, which needn't agree with it. This cell was quenched with the gradient, and the glasses in the method's own check against measurements with the direct forces. The optical permittivity is from r²SCAN in VASP.", "check_against_measurements": {"summary": "This method failed its check, against internal photoemission from one group on 12 channels and photoemission from seven groups on silicon. Between channels, a change in the insulator's conduction edge over the channel's valence edge was 0.68 eV off (root mean square), where 0.5 was allowed and predicting no change gives 0.70. A change of insulator was 0.69 eV off for electrons, against 0.64, and 0.87 for holes, against 0.92. Without silica, both were about twice as far off as predicting no change. Against internal photoemission, the conduction edges of insulators other than silica lay 0.5 eV too low on silicon, on average, and 0.5 eV too high on germanium. Barriers for holes were 0.7 eV too high on average, and Al₂O₃'s and HfO₂'s on silicon 0.9 to 2.3 eV too high. Nine of the alloy channels weren't compared, SiGe among them. The channel's gap, which the barrier for electrons subtracts, is unchecked, as are the density, the permittivity and the bonds.", "properties": {}}, "caveats": ["By our own rule, a cell is partly crystallised if its cations' strongest Bragg peak is over half a perfect crystal's. Glassy ones have 0.15 to 0.4 of it, and some lie between.", "The hybrid's gaps of these glasses can miss those of real films by about 2 eV either way. Silica's is 9.9 eV against a measured 8.9 (Afanas'ev and Stesmans, 2000)."], "quench_ps": 13.8, "partly_crystallised": false, "density_g_cm3": 3.479, "optical_permittivity_zz": 4.854, "gap_ev": {"r2scan": 2.87, "hse06": 3.9, "dielectric_dependent_pbe0": 4.273, "dielectric_dependent_pbe0_with_vibrations": 3.997}, "cations": {"Ti": {"anions_around": 5.25, "median_bond_angstrom": 1.917}, "Zr": {"anions_around": 6.5, "median_bond_angstrom": 2.141}}, "largest_force_left_ev_angstrom": 0.046, "structure_from_learned_potential": {"lattice_angstrom": [[11.288, 0.0, 0.0], [0.0, 11.288, 0.0], [0.0, 0.0, 11.288]], "sites_fractional": [["Ti", 0.8418, 0.9339, 0.6678], ["O", 0.3939, 0.0773, 0.4657], ["O", 0.231, 0.4763, 0.6461], ["Ti", 0.5617, 0.0188, 0.1146], ["O", 0.8694, 0.2978, 0.2], ["O", 0.9876, 0.4138, 0.9107], ["O", 0.4465, 0.2466, 0.91], ["Zr", 0.1751, 0.3275, 0.5338], ["O", 0.0796, 0.4122, 0.1583], ["O", 0.4959, 0.1401, 0.7054], ["O", 0.684, 0.8677, 0.6562], ["O", 0.9048, 0.106, 0.3072], ["O", 0.0412, 0.8987, 0.3554], ["O", 0.7198, 0.4468, 0.341], ["Ti", 0.2342, 0.0532, 0.0708], ["Ti", 0.8345, 0.1296, 0.1551], ["Zr", 0.3636, 0.3511, 0.8014], ["O", 0.4792, 0.4355, 0.6977], ["Ti", 0.5509, 0.8016, 0.7518], ["Ti", 0.3925, 0.0478, 0.3068], ["O", 0.8033, 0.5584, 0.8121], ["Ti", 0.3137, 0.8726, 0.691], ["Ti", 0.7213, 0.7359, 0.5492], ["O", 0.498, 0.4647, 0.2727], ["O", 0.5714, 0.2673, 0.4905], ["O", 0.3881, 0.7194, 0.0053], ["O", 0.6177, 0.6631, 0.6654], ["Ti", 0.9181, 0.2312, 0.6284], ["N", 0.4087, 0.6903, 0.7458], ["O", 0.1522, 0.5011, 0.4322], ["O", 0.861, 0.196, 0.7671], ["O", 0.1229, 0.1813, 0.0815], ["Ti", 0.2269, 0.6021, 0.5382], ["Ti", 0.5354, 0.7188, 0.0668], ["O", 0.8507, 0.8399, 0.516], ["Zr", 0.431, 0.7874, 0.4131], ["O", 0.4287, 0.8559, 0.5702], ["N", 0.6144, 0.74, 0.4245], ["O", 0.8804, 0.2169, 0.0067], ["Ti", 0.6587, 0.8228, 0.2741], ["Ti", 0.8678, 0.5119, 0.6679], ["O", 0.7899, 0.9049, 0.304], ["Ti", 0.5985, 0.5702, 0.3396], ["Ti", 0.3049, 0.6714, 0.8764], ["Ti", 0.9543, 0.3606, 0.0529], ["Zr", 0.1141, 0.4715, 0.8029], ["O", 0.4762, 0.1812, 0.2647], ["Ti", 0.4823, 0.5771, 0.6281], ["N", 0.8, 0.9715, 0.8299], ["O", 0.3416, 0.3163, 0.451], ["Ti", 0.4565, 0.0915, 0.8578], ["Ti", 0.1691, 0.2555, 0.2213], ["Ti", 0.7755, 0.6, 0.9611], ["Ti", 0.0822, 0.5367, 0.2777], ["O", 0.8391, 0.7463, 0.9808], ["O", 0.0198, 0.5975, 0.6933], ["O", 0.5086, 0.6996, 0.2306], ["O", 0.6814, 0.1193, 0.1704], ["O", 0.587, 0.5105, 0.4977], ["O", 0.1757, 0.681, 0.2736], ["O", 0.8552, 0.001, 0.047], ["O", 0.8353, 0.2691, 0.4797], ["O", 0.9663, 0.8437, 0.7237], ["N", 0.0937, 0.2646, 0.3753], ["O", 0.1641, 0.9156, 0.1133], ["O", 0.5793, 0.0455, 0.9568], ["O", 0.1295, 0.6379, 0.8745], ["O", 0.2865, 0.0786, 0.9063], ["Ti", 0.9041, 0.9612, 0.4065], ["O", 0.0805, 0.1887, 0.6273], ["O", 0.2997, 0.345, 0.2105], ["O", 0.5298, 0.9371, 0.3016], ["O", 0.9457, 0.4543, 0.3486], ["O", 0.7282, 0.6503, 0.248], ["O", 0.2471, 0.1077, 0.2445], ["O", 0.889, 0.0542, 0.5634], ["O", 0.3033, 0.2451, 0.6527], ["O", 0.9946, 0.3874, 0.6449], ["O", 0.8197, 0.6029, 0.5482], ["O", 0.1842, 0.2977, 0.8245], ["O", 0.1872, 0.7514, 0.6069], ["O", 0.7584, 0.389, 0.6427], ["O", 0.0509, 0.0683, 0.8473], ["Ti", 0.6878, 0.3755, 0.4983], ["Ti", 0.4235, 0.3289, 0.3089], ["O", 0.9627, 0.6287, 0.2276], ["O", 0.3973, 0.0152, 0.1144], ["O", 0.295, 0.4993, 0.8768], ["N", 0.3782, 0.6256, 0.4894], ["Ti", 0.8984, 0.091, 0.8933], ["O", 0.8408, 0.4885, 0.0739], ["Ti", 0.4393, 0.1952, 0.5628], ["Ti", 0.0846, 0.7433, 0.7431], ["Ti", 0.9322, 0.2807, 0.351], ["Ti", 0.1604, 0.84, 0.2614], ["N", 0.6322, 0.8635, 0.1042], ["O", 0.6234, 0.5942, 0.016], ["O", 0.221, 0.8165, 0.8212], ["O", 0.4425, 0.9251, 0.7903], ["Ti", 0.7551, 0.8837, 0.965], ["O", 0.2405, 0.0119, 0.6786], ["O", 0.3002, 0.887, 0.3298], ["Ti", 0.1736, 0.1338, 0.7684], ["Ti", 0.8353, 0.5273, 0.2413], ["O", 0.6225, 0.7897, 0.8915]]}, "structure_after_r2scan": {"lattice_angstrom": [[11.488, -0.063, 0.009], [-0.063, 11.223, 0.293], [0.009, 0.293, 11.073]], "sites_fractional": [["Ti", 0.8455, 0.9269, 0.6737], ["O", 0.4063, 0.077, 0.4702], ["O", 0.218, 0.4771, 0.6292], ["Ti", 0.5618, 0.0187, 0.113], ["O", 0.8581, 0.3041, 0.1969], ["O", 0.972, 0.421, 0.8948], ["O", 0.4425, 0.2291, 0.9169], ["Zr", 0.1889, 0.3254, 0.5235], ["O", 0.0688, 0.4123, 0.1421], ["O", 0.4989, 0.1297, 0.709], ["O", 0.6898, 0.8561, 0.6655], ["O", 0.9008, 0.1133, 0.308], ["O", 0.0474, 0.9177, 0.3719], ["O", 0.7279, 0.4621, 0.3406], ["Ti", 0.2369, 0.0487, 0.0719], ["Ti", 0.8269, 0.1346, 0.1537], ["Zr", 0.3582, 0.3391, 0.8088], ["O", 0.4696, 0.4229, 0.6941], ["Ti", 0.5458, 0.7911, 0.7515], ["Ti", 0.4001, 0.0559, 0.3093], ["O", 0.791, 0.5722, 0.8137], ["Ti", 0.314, 0.8677, 0.689], ["Ti", 0.7213, 0.7315, 0.5565], ["O", 0.5054, 0.4684, 0.2673], ["O", 0.5829, 0.265, 0.5], ["O", 0.3816, 0.7058, 0.0132], ["O", 0.6087, 0.6552, 0.6665], ["Ti", 0.9283, 0.2339, 0.6273], ["N", 0.4097, 0.676, 0.7519], ["O", 0.1691, 0.4817, 0.411], ["O", 0.8636, 0.2013, 0.7676], ["O", 0.1297, 0.1711, 0.0752], ["Ti", 0.2219, 0.6124, 0.5049], ["Ti", 0.5278, 0.7158, 0.0736], ["O", 0.8511, 0.8382, 0.518], ["Zr", 0.442, 0.7928, 0.4145], ["O", 0.4447, 0.8476, 0.5802], ["N", 0.6211, 0.7431, 0.4262], ["O", 0.8859, 0.2201, 0.0071], ["Ti", 0.669, 0.8295, 0.2743], ["Ti", 0.8639, 0.5096, 0.6808], ["O", 0.7933, 0.9181, 0.3], ["Ti", 0.6024, 0.5735, 0.3383], ["Ti", 0.3025, 0.6577, 0.8809], ["Ti", 0.9368, 0.3772, 0.0459], ["Zr", 0.113, 0.4632, 0.7932], ["O", 0.4768, 0.1935, 0.2592], ["Ti", 0.4741, 0.5709, 0.6284], ["N", 0.8024, 0.9775, 0.8276], ["O", 0.3511, 0.3135, 0.4449], ["Ti", 0.4573, 0.0769, 0.861], ["Ti", 0.1697, 0.2544, 0.2103], ["Ti", 0.749, 0.6245, 0.9555], ["Ti", 0.0794, 0.5276, 0.2719], ["O", 0.8324, 0.7564, 0.9873], ["O", 0.0133, 0.5987, 0.6912], ["O", 0.5058, 0.7029, 0.2422], ["O", 0.6751, 0.1265, 0.1613], ["O", 0.5846, 0.5084, 0.4961], ["O", 0.165, 0.6885, 0.3367], ["O", 0.8464, 0.0047, 0.0489], ["O", 0.8423, 0.279, 0.4815], ["O", 0.9707, 0.8402, 0.7298], ["N", 0.0927, 0.2647, 0.3627], ["O", 0.1686, 0.9095, 0.1309], ["O", 0.5885, 0.0326, 0.9472], ["O", 0.1311, 0.6252, 0.8706], ["O", 0.2809, 0.0676, 0.9013], ["Ti", 0.9042, 0.9655, 0.4136], ["O", 0.0865, 0.1907, 0.6205], ["O", 0.293, 0.3572, 0.1958], ["O", 0.5321, 0.9456, 0.2991], ["O", 0.9484, 0.4617, 0.3421], ["O", 0.7345, 0.6701, 0.2437], ["O", 0.2564, 0.1127, 0.2437], ["O", 0.8915, 0.052, 0.5637], ["O", 0.3083, 0.2395, 0.6552], ["O", 0.9879, 0.3883, 0.6486], ["O", 0.8164, 0.5989, 0.5522], ["O", 0.1796, 0.2884, 0.8218], ["O", 0.1927, 0.7497, 0.603], ["O", 0.7523, 0.3903, 0.6517], ["O", 0.0489, 0.0619, 0.8454], ["Ti", 0.6929, 0.38, 0.5035], ["Ti", 0.4177, 0.3381, 0.2927], ["O", 0.9774, 0.6373, 0.211], ["O", 0.4015, 0.021, 0.1074], ["O", 0.2898, 0.4852, 0.8776], ["N", 0.3768, 0.6276, 0.486], ["Ti", 0.9018, 0.094, 0.8939], ["O", 0.8316, 0.508, 0.0696], ["Ti", 0.4473, 0.1965, 0.5649], ["Ti", 0.0875, 0.7368, 0.7385], ["Ti", 0.9324, 0.2798, 0.3445], ["Ti", 0.1626, 0.8484, 0.2889], ["N", 0.6266, 0.8631, 0.1058], ["O", 0.6102, 0.5876, 0.0402], ["O", 0.226, 0.8063, 0.8209], ["O", 0.4399, 0.9101, 0.7988], ["Ti", 0.7475, 0.8919, 0.9667], ["O", 0.2404, 0.0054, 0.6718], ["O", 0.306, 0.8941, 0.3433], ["Ti", 0.1749, 0.1246, 0.7657], ["Ti", 0.8398, 0.5506, 0.234], ["O", 0.6279, 0.7693, 0.8958]]}, "run_times": ["r²SCAN and HSE06 on the channel's crystal in our DFT code (8 atoms): 40 s on 16 vCPUs (AMD EPYC).", "melt and quench of the insulator on the channel with PET-MAD, 10 runs (225 atoms): 914 to 1,251 s each on 16 vCPUs (AMD EPYC, Intel Xeon).", "r²SCAN relaxation of the stack in our DFT code, 10 runs (225 atoms): 225 to 494 s each on 16 vCPUs (AMD EPYC, Intel Xeon).", "melt, quench and vibrations of the glass with PET-MAD, on its energy's gradient, 6 runs (105 atoms): 3,955 to 4,458 s each on 4 vCPUs (AMD EPYC).", "r²SCAN relaxation of the glass in our DFT code, 6 runs (105 atoms): 300 to 602 s each on 16 vCPUs (AMD EPYC).", "levels of the glass in our DFT code, once with HSE06 and twice with dielectric-dependent PBE0, 6 runs (105 atoms): 287 to 368 s each on 16 vCPUs (AMD EPYC)."]}